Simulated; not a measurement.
{"formula": "Ta3Ga7", "space_group": "C2/m", "property": "relaxed structure and formation energy", "method": {"name": "r²SCAN", "program": "dft", "known_error": "On alloys and other crystals with few anions or none in our tests, it missed measured formation enthalpies by 0.05 eV per atom and volumes by 1.5% on average. Its competing phases and elements may have used any of our builds. Put on one zero, their energies agreed within 0.13 meV per atom in nine of ten, but about one magnetic run in fifty ended in another state."}, "notes": ["A learned potential took the relaxation's first steps, and DFT finished it. No distortion of lower symmetry was looked for, except any that an order of spins or orbitals brings, so the crystal may be unstable against one.", "The values with spin–orbit coupling rest on a further run, with no atom moved. All the others leave it out.", "The hull is built from a list of measured and predicted phases of these elements, in the same method. Most of those were relaxed by a learned potential and then loosely by DFT, which in a few left the potential's cell as it was.", "In our tests the cohesive energies of 22 transition metals missed by 0.4 eV per atom on average, and a compound carries its elements' errors in proportion.", "The states at the Fermi level are averaged over about 0.1 eV.", "A label such as Ta1 counts that element's sites, in the structure's order.", "The formation energy is relative to bcc Ta and α-Ga.", "Our list of phases has no other structure of this formula, so none was compared."], "values": {"formation_energy_eV_per_atom": -0.129, "energy_above_hull_meV_per_atom": 112, "cohesive_energy_eV_per_atom": 4.5, "band_gap_eV": 0.0, "states_at_fermi_level_per_eV_per_atom": 0.31, "unenhanced_sommerfeld_coefficient_mJ_per_K2_per_mol_of_atoms": 0.74, "density_g_per_cm3": 10.83, "volume_Å3_per_atom": 15.8, "magnetic_order": "none", "formation_energy_with_spin_orbit_eV_per_atom": -0.127, "band_gap_with_spin_orbit_eV": 0.0, "states_at_fermi_level_with_spin_orbit_per_eV_per_atom": 0.3, "dimensions_of_bonding": 3, "is_polar": false, "nearest_neighbours_Å": {"Ta–Ga": 2.66, "Ga–Ga": 2.67}, "neighbours": {"Ta1": "12 Ga at 2.67 to 2.95 Å [cuboctahedron]", "Ta2": "10 Ga at 2.66 to 3.00 Å and 2 Ta at 2.99 Å [cuboctahedron]", "Ga1": "4 Ta (2 at 2.74 and 2 at 2.91 Å) and 8 Ga (4 at 2.78 and 4 at 2.80 Å) [cuboctahedron]", "Ga2": "7 Ga at 2.67 to 2.97 Å and 5 Ta at 2.82 to 3.00 Å [cuboctahedron]", "Ga3": "7 Ga at 2.68 to 2.92 Å and 5 Ta (2 at 2.80 and 3 at 2.90 Å) [cuboctahedron]", "Ga4": "4 Ta (2 at 2.66 and 2 at 2.67 Å) and 8 Ga at 2.78 to 2.97 Å [cuboctahedron]"}, "lowest_mixture_of_other_formulas": [{"formula": "Ta5Ga13", "space_group": "Cmmm", "share_of_atoms": 0.931, "formation_energy_eV_per_atom": -0.232, "structure_is_by_analogy": true}, {"formula": "Ta3Ga2", "space_group": "P4/mbm", "share_of_atoms": 0.069, "formation_energy_eV_per_atom": -0.364, "structure_is_from": "the Materials Project"}], "energy_above_that_mixture_meV_per_atom": 112}, "structure": {"cell": {"a": 14.435, "b": 3.791, "c": 5.817, "beta": 96.85}, "sites": [["Ta", "2a", 0, 0, 0], ["Ta", "4i", 0.1899, 0, 0.6149], ["Ga", "2c", 0, 0, 0.5], ["Ga", "4i", 0.205, 0, 0.1048], ["Ga", "4i", 0.392, 0, 0.7016], ["Ga", "4i", 0.4083, 0, 0.2053]], "relaxed_in": "r²SCAN", "before_relaxation": {"source": "a calculated one from the Alexandria database", "space_group": "C2/m", "cell": {"a": 14.661, "b": 3.824, "c": 5.845, "beta": 97.27}, "sites": [["Ta", "2a", 0, 0, 0], ["Ta", "4i", 0.1893, 0, 0.6133], ["Ga", "2c", 0, 0, 0.5], ["Ga", "4i", 0.2055, 0, 0.1062], ["Ga", "4i", 0.3926, 0, 0.7014], ["Ga", "4i", 0.4072, 0, 0.202]]}}, "notes_on_the_results": {"notes": ["No lower state came from starting with parallel spins."]}, "run_times": {"relaxation_and_ground_state": ["The learned potential PET-MAD, first guess at the structure, which DFT may not use (10 atoms): 15 s on 4 vCPUs (AMD EPYC).", "r²SCAN single point, 2 runs (10 atoms): 15 s (200 k-points, light settings) and 21 s (72 k-points, spin-polarised) on 4 vCPUs (Intel Xeon).", "r²SCAN single point, 3 runs (10 atoms): from 11 s (588 k-points) to 18 s (200 k-points, spin-polarised, light settings) on 16 vCPUs (Intel Xeon), summing to 41 s.", "r²SCAN relaxation, 2 runs (10 atoms): 32 s (240 k-points, 8 steps) and 34 s (588 k-points, 6 steps) on 16 vCPUs (Intel Xeon).", "r²SCAN single point with band energies (10 atoms, 288 k-points, bands at 404 k-points): 39 s on 16 vCPUs (Intel Xeon).", "r²SCAN single point with density of states (10 atoms, 120 k-points, 960-point k-mesh for the density of states): 12 s on 16 vCPUs (Intel Xeon).", "r²SCAN+SOC single point with density of states (10 atoms, 120 k-points, 960-point k-mesh for the density of states): 53 s on 16 vCPUs (Intel Xeon).", "Together these used 60 vCPU-minutes."]}}